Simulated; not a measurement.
{"step": "cyclo[C(CH3)(SiH3)CHCHCHCH]* → (MeCp)* + SiH3*", "abbreviations": {"MeCp": "methylcyclopentadienyl, C6H7"}, "face": "PtSi(011)", "about": "Part of a network of reactions for the thermal atomic layer deposition of PtSi on itself. The slab was cut from the crystal at rev-vdW-DF2's lattice (a = 5.657, b = 3.626, c = 5.967 Å), and is 8.2 Å thick, with its lowest 50% of atoms held and Si outermost. In rev-vdW-DF2 it had the lowest surface energy of 37 endings of 9 low-index faces that aren't polar, each in its smallest cell, at chemical potentials midway between those of the film's equilibria with its two neighbouring solids. In rev-vdW-DF2's tests of this slab with Cl, CO and an adatom, a finer k-mesh than the energies' moved an energy of adsorption by up to 0.02 eV (1.4%), and more held layers by 0.11 eV (9.7%), where the percentages are of those energies' mean size.", "method": "Plane-wave PAW DFT in our DFT code. rev-vdW-DF2 made the structures and vibrations, from starts that learned potentials proposed, and r²SCAN+rVV10, optB88-vdW and RPBE are single points on those structures. optB88-vdW is close kin to rev-vdW-DF2, so their agreement shows little, and RPBE has no dispersion, so it binds large fragments too weakly. A star marks what is adsorbed. Each fragment is alone in its cell on a clean face, where a film that grows is crowded and rough. Energies are electronic, with no zero-point energy unless they say so. The slab is Pt48Si48, with its lowest 48 atoms held, in a cell of 1.58 nm² by 27.5 Å, with a dipole correction. Its k-mesh is 2×2 shifted for structures and 2×2 shifted for energies, which are extrapolated from a Gaussian smearing of 0.2 eV. Each energy had a search for lower electronic states. rev-vdW-DF2's also tested for a magnet, and the other methods have spin only where it found one. Wavenumbers are with the slab held still, so by the reduced mass the stretch of a bond to one of its atoms is too low, by up to about half where that atom is much the lighter. Reactants and products are each at their lowest found, and apart, from runs that aren't among those timed here. For a metal complex that any cycle doses, a whole silane, H2, O2, O3 and N2O, that is only among the forms in which it lands from the gas. Free molecules and solids were relaxed in rev-vdW-DF2 too, in cells and meshes of their own, and each method has one cutoff for them and the slab. Atoms count as bonded within 1.22 times the sum of their covalent radii plus 0.1 Å, and hollows of different stacking aren't told apart.", "search": "The learned potential PET-MAD began 18 scans and 40 guesses with the bonds half made, and refined the lowest, which it also tried at 24 other places. Another learned potential climbed from 32 copies of the lowest tops. DFT tried 1 of the lowest paths, and a lower one may exist. Moves between sites and conformers are taken to be faster than the step. One calculator jumped between all these structures, which is the likely cause of any warning on its trajectory's energy.", "known_errors": ["Against 15 barriers of small molecules on Ru, Rh, Ir and NiAl, derived from measurements (three are those of functionals that match molecular beams, one of them RPBE), the mean absolute error was 0.41 eV (46% of the mean size) in rev-vdW-DF2, 0.50 (55%) in r²SCAN+rVV10, 0.35 (39%) in optB88-vdW and 0.16 (18%) in RPBE. On average rev-vdW-DF2 put the 7 from the gas 0.56 eV (77%) too low, the 5 splittings on the surface 0.29 eV (31%) too low and the 3 recombinations 0.28 eV (22%) too high. In rev-vdW-DF2, 29 differences between them of over 0.2 eV (0.87 on average) were 58% off, and 86% had the right sign. So rev-vdW-DF2 missed our pass mark (0.2 eV and 25%, with differences under 50% off and 85% right in sign). RPBE met it. Trends between faces are barely tested. No measured case had a halogen, a precursor or a large ligand, or was on Mo or a silicide.", "A random 162 steps were searched again on PET-MAD alone, about three times as hard and from another seed. In rev-vdW-DF2 its top was over 0.1 eV lower (about 14% of a typical barrier) in 24, and that much higher in 11. Only 10 of the lower ones were converged saddles that lead to the products, and those were at most 0.5 eV lower.", "As a test of the program alone, VASP made r²SCAN+rVV10 single points on the same structures for 1099 steps of smaller fragments without spin. Its barriers differed from our DFT code's by a mean 0.004 eV (0.6% of their mean size), and by at most 0.03."], "outcome": "The top is a saddle that was converged on DFT's forces, with a negative curvature along its mode. DFT relaxations from its two sides gave the structures before and after it. Those could stop at 0.05 eV/Å, so either may be a shelf and no true minimum.", "top_above_the_reactants_eV": {"rev-vdW-DF2": 1.2, "r²SCAN+rVV10": 1.27, "optB88-vdW": 1.28, "RPBE": 1.17, "range": "0.11 eV, 9% of their mean size (0.08 eV without RPBE)"}, "top_above_the_free_molecule_eV": {"rev-vdW-DF2": -0.6, "r²SCAN+rVV10": -0.92, "optB88-vdW": -0.52, "RPBE": 0.73, "range": "1.65 eV, 238% of their mean size (0.40 eV without RPBE)", "signs": "differ, but only by RPBE's"}, "reaction_energy_eV": {"rev-vdW-DF2": -0.6, "r²SCAN+rVV10": -0.69, "optB88-vdW": -0.57, "RPBE": -0.86, "range": "0.29 eV, 43% of their mean size (0.12 eV without RPBE)", "signs": "agree"}, "rates": {"about": "By transition-state theory, at kT/h over the highest in free energy of the top and the two sides, with no tunnelling, diffusion or count of equivalent paths. Where two fragments meet, a constant is per site, and is to be multiplied by both coverages. The adsorbate's atoms vibrate harmonically on a rigid slab, with imaginary modes and those under 50 cm⁻¹ raised to that, which understates the entropy of what is loosely bound.", "°C": [200, 300, 400], "forward": {"rev-vdW-DF2_zero_point_change_to_the_top_eV": -0.09, "rev-vdW-DF2_prefactor_over_the_top_at_300_°C_per_s": "2.2e+12", "log10_rate_constant_per_s": {"rev-vdW-DF2": [0.4, 2.5, 4.0], "r²SCAN+rVV10": [-0.3, 1.9, 3.5], "optB88-vdW": [-0.4, 1.9, 3.5], "RPBE": [0.8, 2.8, 4.2], "range": [1.2, 0.9, 0.7], "range_without_RPBE": [0.8, 0.6, 0.5]}}, "backward": {"rev-vdW-DF2_zero_point_change_to_the_top_eV": -0.03, "rev-vdW-DF2_prefactor_over_the_top_at_300_°C_per_s": "2.8e+11", "log10_rate_constant_per_s": {"rev-vdW-DF2": [-7.4, -4.1, -1.8], "r²SCAN+rVV10": [-9.0, -5.5, -3.0], "optB88-vdW": [-7.8, -4.5, -2.1], "RPBE": [-9.8, -6.1, -3.5], "range": [2.4, 2.0, 1.7], "range_without_RPBE": [1.6, 1.4, 1.2]}}, "from_the_gas": {"about": "Of an ideal gas that is trapped at every collision, and then either leaves or takes this step, on 15 sites a nm².", "collisions_per_site_and_s_at_10_Pa": [7700.0, 7000.0, 6400.0], "log10_chance_per_collision": {"rev-vdW-DF2": [-0.1, -0.8, -1.5], "r²SCAN+rVV10": [0.0, 0.0, -0.1], "optB88-vdW": [-0.6, -1.4, -2.1], "RPBE": [-13.8, -12.4, -11.4], "range": [13.8, 12.4, 11.3], "range_without_RPBE": [0.6, 1.4, 2.0]}}}, "in_rev-vdW-DF2": {"apart": {"cyclo[C(CH3)(SiH3)CHCHCHCH]*": "C to 1 Si (×2)", "(MeCp)*": "C to 1 Si (×2); C to 1 Pt", "SiH3*": "Si to 1 Si"}, "along_the_path": {"before": {"eV_against_the_top_on_the_structures_mesh": -0.68, "parting_C5–Si6_Å": 1.92, "bonded": "C to 1 Si (×2)"}, "top": {"eV_against_the_top_on_the_structures_mesh": 0.0, "parting_C5–Si6_Å": 2.47, "bonded": "Si to 1 Pt and 1 Si; H to 1 Pt; C to 1 Si (×2)"}, "after": {"eV_against_the_top_on_the_structures_mesh": -1.27, "parting_C5–Si6_Å": 4.62, "bonded": "Si to 1 Si; C to 1 Si (×2)"}}, "at_the_top": {"bonds_to_the_slab_Å": {"Si6–Si(s)": [2.51], "Si6–Pt(s)": [2.65], "H8–Pt(s)": [1.8], "C10–Si(s)": [1.96], "C12–Si(s)": [2.0]}, "own_bonds_Å": {"C1–C5": 1.5, "Si6–H7": 1.49, "Si6–H8": 1.64, "Si6–H9": 1.49, "C5–C10": 1.53, "C10–C12": 1.58, "C12–C14": 1.49, "C5–C16": 1.45, "C14–C16": 1.36}, "bader_charge_e": -0.75, "bader_charges_e": {"C1": 0.03, "C5": -0.14, "Si6": 2.02, "C10": -0.59, "C12": -0.53, "C14": -0.04, "C16": -0.04}, "work_function_eV": {"clean": 5.07, "with_it": 4.42}, "d_band_centre_of_the_bonded_atoms_when_clean_eV": -3.52, "largest_move_of_a_slab_atom_Å": 0.25, "wavenumbers_cm-1": "324i 91 102 128 153 187 198 219 249 277 350 380 392 503 560 594 605 672 716 741 755 769 849 851 909 941 981 987 1029 1050 1075 1117 1142 1173 1201 1230 1348 1362 1426 1437 1446 1482 2077 2151 2828 2900 2935 2948 3010 3076 3107", "structure_Å": "C1 0.00 0.00 3.08; H2 0.28 -0.86 3.71; H3 -0.60 0.68 3.70; H4 -0.64 -0.39 2.28; C5 1.23 0.66 2.54; Si6 0.27 2.69 1.51; H7 1.65 3.20 1.29; H8 -0.31 1.38 0.72; H9 -0.51 2.92 2.76; C10 2.19 -0.20 1.72; H11 2.33 -1.13 2.32; C12 3.56 0.57 1.75; H13 4.41 -0.13 1.91; C14 3.38 1.52 2.88; H15 4.18 2.14 3.27; C16 2.09 1.53 3.32; H17 1.71 2.16 4.13; Pt(s) -0.85 2.11 -0.83; Si(s) -0.63 4.53 0.05; Si(s) 1.78 -0.92 -0.06; Si(s) 4.00 1.36 -0.03"}}, "notes": ["cyclo[C(CH3)(SiH3)CHCHCHCH]* is taken as it lands from the gas, with no full bond from its Si to the slab. A form with one may be much lower, and may be the one in which it lands on another face."], "run_times": ["a search for a fragment's poses with the learned potential PET-MAD (113 atoms): 1,991 s on 16 vCPUs (Intel Xeon).", "a search for a step's saddles with the learned potential PET-MAD (113 atoms): 2,258 s on 16 vCPUs (AMD EPYC).", "rev-vdW-DF2 search for a saddle and its ends in our DFT code, with the learned potential PET-MAD choosing the steps (113 atoms): 870 s on 16 vCPUs (AMD EPYC).", "rev-vdW-DF2 relaxation of a slab in our DFT code (96 atoms): 43 s on 16 vCPUs (AMD EPYC).", "rev-vdW-DF2 single point on a slab in our DFT code, with a search for lower electronic states, 3 runs (96 to 113 atoms): 36 to 480 s each on 16 vCPUs (AMD EPYC, Intel Xeon).", "r²SCAN+rVV10 single point on a slab in our DFT code, with a search for lower electronic states, 2 runs (96 to 113 atoms): 139 to 369 s each on 16 vCPUs (AMD EPYC, Intel Xeon).", "optB88-vdW single point on a slab in our DFT code, with a search for lower electronic states, 2 runs (96 to 113 atoms): 39 to 141 s each on 16 vCPUs (AMD EPYC, Intel Xeon).", "RPBE single point on a slab in our DFT code, with a search for lower electronic states, 2 runs (96 to 113 atoms): 25 to 37 s each on 16 vCPUs (AMD EPYC).", "searches for saddles and their ends with a learned potential, and not DFT (113 atoms): 22 s on one shared H100.", "rev-vdW-DF2 force constants of an adsorbate by finite differences in our DFT code, 3 runs (113 atoms): 888 to 1,020 s each on 16 vCPUs (AMD EPYC, Intel Xeon)."]}